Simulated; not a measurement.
{"formula": "PdAs4", "space_group": "P2_1/c", "property": "Bader charges", "method": {"name": "r²SCAN, with Bader's analysis of the density", "program": "our DFT code", "known_error": "In our tests on over 100 crystals, our DFT code's and VASP's mean charges of an element differed by 0.01 e in the median, and by about 0.3 e at most, in perchlorates, where our DFT code's match a calculation with all the electrons."}, "notes": ["A Bader charge is not an oxidation state: in a salt it's usually smaller, and in an alloy it also counts how the atoms share the space.", "Our own script averages the atoms' charges, and gives any maximum of the density on a bond between two like atoms of a non-metal or metalloid to those atoms.", "Electrons between the atoms, as in an electride, count as an atom's unless the density has a maximum there."], "values": {"mean_charges_e": {"Pd": -0.08, "As": 0.02}, "mean_basin_volumes_Å3": {"Pd": 18.3, "As": 20.9}}, "structure": {"cell": {"a": 5.312, "b": 5.268, "c": 7.401, "beta": 100.66}, "sites": [["Pd", "2a", 0, 0, 0], ["As", "4e", 0.213, 0.1872, 0.7481], ["As", "4e", 0.3755, 0.6572, 0.0756]], "relaxed_in": "r²SCAN", "starting_structure": "a calculated one, made by putting other elements into a structure from the Materials Project or the Crystallography Open Database and relaxing it with the learned potential PET-OMat"}, "ground_state": {"method": "r²SCAN", "program": "our DFT code", "energy_above_hull_meV_per_atom": 43, "magnetic_order": "none"}, "run_times": {"this_property": ["Our DFT code, r²SCAN single point with Bader charges (10 atoms, 420 k-points): 14 s on 16 vCPUs (AMD EPYC)."]}}